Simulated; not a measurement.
{"series": "A molecule breaks one of a surface atom's bonds (the etchant: H₂O₂; the proton's relay: none; the surface: Si(111), with one H on each top Si atom; the site: 1; the bond: to *Si (a back bond); the atom's bonds to the solid: 3)", "what_changes": "the atom's end groups", "about": "These values are gathered from the members' own records, and the series may have further members that aren't given here. A pair of members is compared in the methods that have both. The methods disagree on it if two put it in opposite orders, each by more than any stated margin, and it's otherwise too close to tell if one is within that margin. Signs are counted likewise. A percentage is null where the mean size is within the margin. Agreement between methods doesn't show that they're right.", "quantities": [{"quantity": "the reaction energy, in eV", "methods_and_checks": ["Plane-wave PAW DFT on slabs in the DFT code, with no zero-point terms. A learned potential proposed the structures, r²SCAN+rVV10 converged them, and any other method is a single point on those. Where 17 saddles from the same search were set against experiments, mostly for small molecules on silicon and metals, r²SCAN+rVV10's energy from the gas was off by 0.38 eV on average (70% of their mean size), and too low in 16. Against seven measured activation energies of eliminations from silanes, halodisilanes and germanes in the gas, r²SCAN+rVV10 with zero-point terms was off by 0.18 eV on average (8%), and missed our mark on the changes between like reactions (0.28 eV off, or about 100% of their mean size). On those molecules ωB97M-V (7%) and CCSD(T) (5%) met our marks. The highest step of one atom's removal didn't predict the measured activation energies of eight whole etches of Si and SiO₂, and missed our mark. Three of those, all by halogens or their atoms, had a stage for which no path to a stable product was found, and the other five were off by 0.8 eV on average (about 80%). RPBE has no dispersion term, so can put a state that dispersion binds, as it does a large adsorbed molecule, far too high. The methods' agreement is therefore also counted without it."], "members": [{"member": "F", "note": "Its own record lists a doubt. A search for the etchant's first reaction there has a record of its own.", "r²SCAN+rVV10": -3.77, "HSE06-D3(BJ)": -3.57, "rev-vdW-DF2": -3.43, "RPBE": -2.52, "ωB97M-V": -3.92}, {"member": "H", "note": "Its own record lists a doubt. A search for the etchant's first reaction there has a record of its own.", "r²SCAN+rVV10": -3.51, "HSE06-D3(BJ)": -3.37, "rev-vdW-DF2": -3.22, "RPBE": -2.43, "ωB97M-V": -3.61}], "agreement": {"margin": 0.03, "all methods but RPBE": {"on_each_member's_sign": {"agree": 2, "disagree": 0}, "on_each_pair's_order": {"agree": 1, "disagree": 0}}, "all methods": {"on_each_member's_sign": {"agree": 2, "disagree": 0}, "on_each_pair's_order": {"agree": 1, "disagree": 0}}, "HSE06-D3(BJ) against r²SCAN+rVV10": {"on_each_member's_sign": {"agree": 2, "disagree": 0}, "on_each_pair's_order": {"agree": 1, "disagree": 0}, "mean_difference": 0.17, "mean_absolute_difference_as_percent_of_the_mean_size": 4.7, "mean_absolute_difference_in_changes_between_members_as_percent_of_their_mean_size": 23.1}, "rev-vdW-DF2 against r²SCAN+rVV10": {"on_each_member's_sign": {"agree": 2, "disagree": 0}, "on_each_pair's_order": {"agree": 1, "disagree": 0}, "mean_difference": 0.315, "mean_absolute_difference_as_percent_of_the_mean_size": 8.7, "mean_absolute_difference_in_changes_between_members_as_percent_of_their_mean_size": 19.2}, "ωB97M-V against r²SCAN+rVV10": {"on_each_member's_sign": {"agree": 2, "disagree": 0}, "on_each_pair's_order": {"agree": 1, "disagree": 0}, "mean_difference": -0.125, "mean_absolute_difference_as_percent_of_the_mean_size": 3.4, "mean_absolute_difference_in_changes_between_members_as_percent_of_their_mean_size": 19.2}, "RPBE against r²SCAN+rVV10": {"on_each_member's_sign": {"agree": 2, "disagree": 0}, "on_each_pair's_order": {"agree": 1, "disagree": 0}, "mean_difference": 1.16, "mean_absolute_difference_as_percent_of_the_mean_size": 32.0, "mean_absolute_difference_in_changes_between_members_as_percent_of_their_mean_size": 65.4}}}]}